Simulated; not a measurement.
{"formula": "SbSI", "space_group": "Pnma", "property": "an insulator's band gap by Slater's half-occupation idea, a semilocal stand-in for GW", "method": {"name": "the DFT-1/2 method, starting from the crystal as relaxed in r²SCAN+rVV10", "program": "VASP 6.6.1; Quantum ESPRESSO 7.5 for the free atoms' tabulated potentials", "run_in": "PBEsol-1/2", "in_general": "Ferreira, Marques and Teles's method (2008) adds to PBEsol the change in an atom's potential on losing half an electron, cut off to give the widest gap. It is self-consistent, without spin–orbit coupling. Against Tran and Blaha's measured gaps (2017), ours average 0.3 eV too wide for 32 semiconductors (at worst 1.0), and too narrow for five wide-gap oxides (0.5), seven wide-gap halides (1.0), and copper(I) oxide and halides (0.9). Quantum ESPRESSO's atomic code gives that change in the potential, and VASP the levels. Our own scripts trim the change, add it to the PAW data, choose the shells and radii, and find the band edges.", "caveats": ["Its base functional and its rule for d shells were kept here partly because the alternatives overshot measured gaps further, and this crystal may have been among those compared."]}, "caution": "Some of these results are doubtful; see the notes after them.", "structure": {"cell": {"a": 8.633, "b": 4.087, "c": 10.227}, "sites": [["Sb", "4c", 0.1176, 0.25, 0.1238], ["S", "4c", 0.346, 0.25, 0.4548], ["I", "4c", 0.0088, 0.25, 0.6731]], "relaxed_in": "r²SCAN+rVV10", "starting_structure": "a measured one from the Crystallography Open Database"}, "values": {"band_gap_in_PBEsol-1/2_in_eV": 2.61, "excess_of_the_least_direct_gap_over_the_band_gap_in_PBEsol-1/2_in_eV": 0.05}, "notes_on_the_results": {"notes": ["Band gap in PBEsol-1/2, by VASP, on the structure that r²SCAN+rVV10 gave: 2.61 eV, indirect, from a point near k = (0.5, 0.13, 0) to a point near k = (0.25, 0, 0.41). The least direct gap is 2.66 eV, at a point near k = (0.22, 0, 0.33). Here k is in the reciprocal axes of the conventional cell.", "In plain PBEsol, the valence top's projection on the atoms' orbitals is 56% I p, 29% S p and 11% Sb s. Half an electron was taken from each of I 5p and S 3p.", "The radii were scanned on a coarser k-mesh, where plain PBEsol gives a gap of 1.54 eV. With I 5p's potential cut off at 1.83, 2.15 and 2.51 Å, the gap is 2.55, 2.66 and 2.54 eV, against 1.84 without it, so 2.14 Å was taken, at the peak of a curve through those. With S 3p's potential cut off at 1.50, 1.76 and 2.06 Å, the gap is 2.58, 2.66 and 2.57 eV, against 1.87 without it, so 1.75 Å was taken, at the peak of a curve through those.", "With the correction, the projection is 46% I p, 29% S p and 18% Sb s at the valence top, and 68% Sb p at the conduction bottom. The tin and lead chalcogenides that we tested have such a top too, and their gaps came out too wide by about 0.6 eV or more, partly for want of spin–orbit coupling.", "Band gap in r²SCAN+rVV10 itself, by our DFT code in the ground state: 1.88 eV, indirect, from a point near k = (0, 0.2, 0) to a point near k = (0.33, 0, 0.44)."], "on_the_method": {"caveats": ["With the correction, the projection is 46% I p, 29% S p and 18% Sb s at the valence top, and 68% Sb p at the conduction bottom. The tin and lead chalcogenides that we tested have such a top too, and their gaps came out too wide by about 0.6 eV or more, partly for want of spin–orbit coupling."]}}, "run_times": {"this_calculation": ["VASP, PBEsol-1/2 ground state and band-edge search, with the coarser runs that choose the correction (12 atoms, 36 k-points): 11 min on 16 vCPUs (Intel Xeon)."]}}